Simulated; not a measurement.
{"formula": "Hf3SnO8", "space_group": "P2", "property": "second-order optical susceptibility", "method": {"name": "r²SCAN perturbation theory to third order, for the electrons at low frequency with the ions held", "program": "The DFT code, with our own scripts for the figures over directions", "known_error": "In our tests on 17 crystals with gaps over 1.5 eV in r²SCAN, a main entry was typically 15% from the one measured with infrared light and at worst 3 times it, in NaNO₂, and small entries were far rougher."}, "notes": ["The response has local fields but no excitons, and keeps r²SCAN's own gap, which is about 4.5 eV on its k-mesh, though a mesh can miss the band edges.", "d is half of χ⁽²⁾, in Voigt's notation with x, y and z along a, b and c. Symmetry, and Kleinman's at low frequency, gives the entries that aren't listed, and all change sign in the inverted crystal.", "A powder's d is Kurtz and Perry's root mean square over orientations, which ignores phase matching. The largest d is a size, without its sign.", "Miller's ratio is the powder's d over the cube of the mean linear susceptibility.", "Where a cation has a lone pair, as Pb, Bi and Sn can, r²SCAN can greatly overstate the polar distortion, as it did in PbTiO₃ and Sn₂P₂S₆.", "The values leave out spin–orbit coupling.", "The remaining notes are on the crystal's structure and ground state.", "The gap in r²SCAN is typically 20 to 30% too narrow, by our tests."], "structure": {"cell": {"a": 4.882, "b": 5.728, "c": 5.217, "beta": 90.51}, "sites": [["Hf", "1a", 0, 0, 0], ["Hf", "1b", 0, 0.6424, 0.5], ["Hf", "1c", 0.5, 0.4998, 0], ["Sn", "1d", 0.5, 0.1474, 0.5], ["O", "2e", 0.2208, 0.7115, 0.83], ["O", "2e", 0.231, 0.9239, 0.329], ["O", "2e", 0.2729, 0.4225, 0.3251], ["O", "2e", 0.2752, 0.2105, 0.8249]], "relaxed_in": "r²SCAN", "starting_structure": "a calculated one from the Materials Project"}, "values": {"powder_d_pm_per_V": 0.32, "largest_d_with_pump_and_harmonic_polarised_alike_pm_per_V": 0.45, "light_polarised_for_that_d": "at θ = 41° from z and φ = 53° from x", "d_pm_per_V": {"d22": -0.3, "d23": 0.29, "d14": 0.29, "d16": -0.12}, "refractive_indices_for_light_polarised": {"along b": 2.043, "at θ = 88° from z and φ = 180° from x": 2.078, "at θ = 2° from z and φ = 0° from x": 2.111}, "miller_ratio_pm_per_V": 0.009}, "ground_state": {"method": "r²SCAN", "program": "dft", "energy_above_hull_meV_per_atom": 34, "magnetic_order": "none"}, "run_times": {"this_property": ["r²SCAN DFPT Raman tensors and χ⁽²⁾ with their ground state (12 atoms, 36 k-points, 80-point k-mesh for the density and further k-points of its own for the field's response): 8 s on one H100 GPU."]}}